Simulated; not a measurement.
{"formula": "C8H12Cl3N5Os", "space_group": "C2/c", "property": "electric field gradients and quadrupole couplings", "method": {"name": "r²SCAN+rVV10", "program": "dft", "known_error": "These runs use's own PAW data, which differ from the ground state's."}, "notes": ["The gradients are for atoms at rest. Vzz is the tensor's principal value of largest size. A coupling is the size of eQVzz/h, for the isotope's tabulated quadrupole moment Q (Stone, IAEA, INDC(NDS)-0833, 2021). A site's number counts its element's sites in the structure's order.", "Spin–orbit coupling is left out, which can move the gradients at and beside Os. In our tests it moved some heavy elements' by next to nothing, and Bi's in Bi₂Se₃ by over half.", "We haven't compared a gradient at Os with measurement, so the known error doesn't cover it.", "Our tests had no ²H, and no ¹⁴N in a molecule. Where water or a CH₃, NH₃ or NH₄ group turns, a measured coupling is an average, and can be far smaller.", "The remaining notes are on the crystal's structure and ground state.", "In a crystal of molecules, the gap in r²SCAN+rVV10 was typically 35 to 45% narrower than by G₀W₀ in our tests."], "caution": "Some of these results are doubtful; see the notes after them.", "values": {"sites": {"Os": {"Vzz_1e21_V_per_m2": 38.4, "asymmetry": 0.77, "Vzz_axis": "along b (towards a neighbouring N)", "isotope": "189Os", "quadrupole_coupling_size_MHz": 799, "highest_NQR_line_MHz": 437}, "C1": {"Vzz_1e21_V_per_m2": 1.53, "asymmetry": 0.39}, "C2": {"Vzz_1e21_V_per_m2": 1.32, "asymmetry": 0.28}, "C3": {"Vzz_1e21_V_per_m2": -2.83, "asymmetry": 0.54}, "C4": {"Vzz_1e21_V_per_m2": -2.73, "asymmetry": 0.54}, "N1": {"Vzz_1e21_V_per_m2": -10.3, "asymmetry": 0.08, "isotope": "14N", "quadrupole_coupling_size_MHz": 5.09, "highest_NQR_line_MHz": 3.91}, "N2": {"Vzz_1e21_V_per_m2": 7.07, "asymmetry": 0.28, "isotope": "14N", "quadrupole_coupling_size_MHz": 3.49, "highest_NQR_line_MHz": 2.87}, "N3": {"Vzz_1e21_V_per_m2": 6.73, "asymmetry": 0.9, "isotope": "14N", "quadrupole_coupling_size_MHz": 3.32, "highest_NQR_line_MHz": 3.24}, "H1": {"Vzz_1e21_V_per_m2": 2.88, "asymmetry": 0.08, "isotope": "2H", "quadrupole_coupling_size_MHz": 0.199, "highest_NQR_line_MHz": 0.153}, "H2": {"Vzz_1e21_V_per_m2": 2.73, "asymmetry": 0.05, "isotope": "2H", "quadrupole_coupling_size_MHz": 0.189, "highest_NQR_line_MHz": 0.144}, "H3": {"Vzz_1e21_V_per_m2": 2.96, "asymmetry": 0.18, "isotope": "2H", "quadrupole_coupling_size_MHz": 0.205, "highest_NQR_line_MHz": 0.163}, "H4": {"Vzz_1e21_V_per_m2": 2.71, "asymmetry": 0.09, "isotope": "2H", "quadrupole_coupling_size_MHz": 0.187, "highest_NQR_line_MHz": 0.144}, "H5": {"Vzz_1e21_V_per_m2": 2.64, "asymmetry": 0.05, "isotope": "2H", "quadrupole_coupling_size_MHz": 0.183, "highest_NQR_line_MHz": 0.139}, "H6": {"Vzz_1e21_V_per_m2": 2.62, "asymmetry": 0.04, "isotope": "2H", "quadrupole_coupling_size_MHz": 0.181, "highest_NQR_line_MHz": 0.138}, "Cl1": {"Vzz_1e21_V_per_m2": 8.03, "asymmetry": 0.43, "isotope": "35Cl", "quadrupole_coupling_size_MHz": 15.9, "highest_NQR_line_MHz": 8.18}, "Cl2": {"Vzz_1e21_V_per_m2": 23.4, "asymmetry": 0.09, "isotope": "35Cl", "quadrupole_coupling_size_MHz": 46.2, "highest_NQR_line_MHz": 23.1}}}, "structure": {"cell": {"a": 9.885, "b": 15.028, "c": 8.66, "beta": 96.46}, "sites": [["Os", "4e", 0, 0.1751, 0.25], ["C", "8f", 0.1146, 0.3451, 0.9228], ["C", "8f", 0.1556, 0.4617, 0.1472], ["C", "8f", 0.1936, 0.4021, 0.0227], ["C", "8f", 0.2021, 0.3095, 0.8241], ["N", "4e", 0, 0.2838, 0.25], ["N", "8f", 0.1721, 0.1581, 0.1381], ["N", "8f", 0.1792, 0.1029, 0.0165], ["H", "8f", 0.0077, 0.3317, 0.9239], ["H", "8f", 0.0452, 0.4659, 0.1397], ["H", "8f", 0.0952, 0.0699, 0.9662], ["H", "8f", 0.1833, 0.2632, 0.7287], ["H", "8f", 0.1943, 0.4368, 0.2624], ["H", "8f", 0.198, 0.4719, 0.6353], ["Cl", "4e", 0, 0.0026, 0.25], ["Cl", "8f", 0.1348, 0.154, 0.4896]], "relaxed_in": "r²SCAN+rVV10", "starting_structure": "a measured one from the Crystallography Open Database"}, "ground_state": {"method": "r²SCAN+rVV10", "program": "dft", "energy_above_hull_meV_per_atom": 285, "magnetic_order": "none"}, "notes_on_the_results": {"notes": ["By Löwdin's projections in the DFT code, Os's d orbitals hold 6.16 electrons, and dxy + dx²−y² − (dxz + dyz)/2 − dz² is +0.65, with z along the axis of Vzz. These counts move charge from anions to cations, so they compare only between sites with like neighbours, and to about 0.03 electron. A positive imbalance makes Vzz more positive, but uneven p orbitals, which aren't counted, often outweigh it.", "Where the asymmetry is near 1, Vzz's sign and axis say little.", "The remaining notes are on the crystal's structure and ground state.", "Its volume ends 6% smaller than in the measured structure from which it began. The calculation leaves out thermal and zero-point expansion."]}, "run_times": {"this_property": ["r²SCAN+rVV10 single point with electric field gradients (58 atoms, 72 k-points): 77 s on 4 vCPUs (Intel Xeon).", "r²SCAN+rVV10 single point (58 atoms, 72 k-points): 32 s on 16 vCPUs (AMD EPYC).", "Together these used 14 vCPU-minutes."]}}